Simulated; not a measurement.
{"formula": "CaUBr6", "space_group": "C2/c", "property": "effective masses", "method": {"name": "r²SCAN+rVV10 without spin–orbit coupling or phonons, as the bare bands' conductivity masses, averaged over each edge's carriers at 300 K", "program": "The DFT code and BoltzTraP2 26.3.1"}, "notes": ["The layers lie in the ab plane.", "A carrier's mass is the harmonic mean over directions.", "The distance to the next band is the least at one k-point, among the states within 0.1 eV of the edge.", "A density-of-states mass is that of one band with both spins which would hold as many carriers.", "The moments are held in their order, which a real crystal may have lost at 300 K. Another order, even of nearly the same energy, can halve or double a heavy mass.", "Values are capped at 50 mₑ. A heavier mass is only rough, and the interpolation's noise can make it far too light.", "In reality an actinide's 5f bands are much changed by spin–orbit coupling and by correlation, which are left out, so the figures for any edge that is made of them are only a rough guide.", "Coordinates of k are in the reciprocal axes of the conventional cell.", "The remaining notes are on the crystal's structure and ground state.", "A partly filled 5f shell has several states in r²SCAN, and a calculation can end in one that is up to 0.1 eV per atom above the lowest, with another gap and another ranking of the magnetic orders.", "The ground state's moments on uranium are the spins alone, without the orbital moments that spin–orbit coupling brings. The real moments on uranium, and their order, may be quite different, or they may vanish.", "r²SCAN puts the filled 5f levels of uranium too high and the empty ones too low, so the real gap may be much wider than r²SCAN's, as it was by 1.5 to 2 eV in our tests of three dioxides.", "With spin–orbit coupling a gap in r²SCAN+rVV10 is usually too narrow, so it needn't be nearer the real one than the gap without.", "r²SCAN+rVV10 can choose the wrong magnetic order, or give one to a crystal that really has none."], "caution": "Some of these results are doubtful; see the notes after them.", "values": {"electron_mass_mₑ": 26, "electron_masses_by_direction_mₑ": {"along b": 18, "at 4° from the normal to the bc plane": 21, "at 4° from c": "over 50"}, "electron_mass_within_layers_mₑ": 20, "electron_density_of_states_mass_mₑ": 14, "effective_density_of_conduction_states_at_300_K_per_cm3": 1.4e+21, "conduction_bottom_at": "zone-boundary point k = (0, 1, 0)", "distance_to_the_next_conduction_band_of_its_spin_eV": 0.0, "distance_to_the_conduction_bottom_of_the_other_spin_eV": 0.86, "hole_mass_mₑ": 20, "hole_masses_by_direction_mₑ": {"along b": 15, "along a": 15, "normal to the ab plane": "over 50"}, "hole_mass_within_layers_mₑ": 15, "hole_density_of_states_mass_mₑ": 10, "effective_density_of_valence_states_at_300_K_per_cm3": 8.3e+20, "valence_top_at": "near k = (0.32, 1, −0.37)", "distance_to_the_next_valence_band_of_its_spin_eV": 0.0, "distance_to_the_valence_top_of_the_other_spin_eV": 1.47}, "structure": {"cell": {"a": 7.174, "b": 12.389, "c": 12.951, "beta": 100.66}, "sites": [["Ca", "4e", 0, 0.0835, 0.25], ["U", "4e", 0, 0.4165, 0.25], ["Br", "8f", 0.1067, 0.2556, 0.1222], ["Br", "8f", 0.1233, 0.425, 0.6259], ["Br", "8f", 0.1393, 0.0791, 0.6242]], "relaxed_in": "r²SCAN+rVV10", "starting_structure": "a guess, made by putting other elements into another crystal's structure, and relaxing or resizing it with learned potentials"}, "ground_state": {"method": "r²SCAN+rVV10", "program": "dft", "energy_above_hull_meV_per_atom": 13, "magnetic_order": "ferromagnetic", "kind_of_order_is_decided_in_this_method": false}, "notes_on_the_results": {"notes": ["Electrons, whose edge lies at the zone-boundary point k = (0, 1, 0): 18.1 mₑ along b, 21.0 at 4° from the normal to the bc plane and 79 at 4° from c, with a harmonic mean of 26.0. Within the layers the mass runs from 18.1 mₑ along b to 21.2 along a, with a harmonic mean of 19.5. Their density-of-states mass, that of one band with both spins which would hold as many carriers as all their valleys do, is 14.3 mₑ. At the edge's own wavevector, the next band of its spin lies 0.03 eV higher. Among the states within 0.1 eV of the edge, that vertical distance falls to zero. The other spin's edge lies about 0.86 eV higher.", "Holes, whose edge lies at a point near k = (0.32, 1, −0.37): 14.6 mₑ along b, 14.8 along a and 90 normal to the ab plane, with a harmonic mean of 20.4. Within the layers the mass runs from 14.6 mₑ along b to 14.8 along a, with a harmonic mean of 14.7. Their density-of-states mass, that of one band with both spins which would hold as many carriers as all their valleys do, is 10.3 mₑ. At the edge's own wavevector, the next band of its spin lies 0.03 eV lower. Among the states within 0.1 eV of the edge, that vertical distance falls to zero. The other spin's edge lies about 1.47 eV lower.", "HSE06 puts the conduction bottom at Γ, so the electrons' masses may differ from these.", "The gap of these bands, 1.03 eV, is well under HSE06's, 3.04, so their edges may be other states than the real ones, or have other shapes.", "The remaining notes are on the crystal's structure and ground state.", "The magnetic order is undecided, since the lowest states are too close to rank with confidence."], "on_the_method": {"known_error": "We have no test on magnets or on bands as narrow as its electrons' and holes', whose masses depend strongly on the functional, and whose real carriers often hop as small polarons."}}, "run_times": {"this_property": ["r²SCAN+rVV10 single point with band energies, 5 runs (16 atoms, 75 k-points, spin-polarised): from 12 s (bands at 1 k-point) to 93 s (bands at 320 k-points) on 16 vCPUs, summing to 3.8 min.", "BoltzTraP2, band interpolation and Boltzmann transport (16 atoms, 10 bands, 137 irreducible k-points): 4 s on 4 vCPUs (AMD EPYC).", "Together these used 61 vCPU-minutes."]}}